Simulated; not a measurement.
{"formula": "Y5Ga2Te", "space_group": "I4/mcm", "property": "magnetic ground state among collinear orders", "method": {"name": "r²SCAN", "program": "dft", "known_error": "On metals with no moment on V to Ni or in an f shell in our tests, it told rightly whether a magnet has a net moment or is an antiferromagnet in 4 of 7, gave moments to 7 of 18 that have no magnetic order, and made weak magnets' moments several times too large. Its competing phases and elements may have used any of our builds. Put on one zero, their energies agreed within 0.13 meV per atom in nine of ten, but about one magnetic run in fifty ended in another state."}, "notes": ["The moments are spins alone, and a site's is that within a sphere whose radius is about 0.4 of its atom's shortest bond.", "A label such as Y1 counts that element's sites, in the structure's order.", "The values with spin–orbit coupling rest on a further run, with no atom moved and the spins started along c. All the others leave it out.", "The polarisation is averaged over about 0.1 eV.", "r²SCAN can give a metal moments that are too large, or that the real one lacks, and can choose the wrong order."], "caution": "Some of these results are doubtful; see the notes after them.", "structure": {"cell": {"a": 7.747, "c": 14.178}, "sites": [["Y", "4c", 0, 0, 0], ["Y", "16l", 0.1644, 0.6644, 0.1424], ["Ga", "8h", 0.3718, 0.8718, 0], ["Te", "4a", 0, 0, 0.25]], "relaxed_in": "r²SCAN", "starting_structure": "a calculated one from the Alexandria database"}, "values": {"magnetic_order": "ferromagnetic", "kind_of_order_is_decided_in_this_method": true, "net_moment_μB_per_formula_unit": 3.02, "magnetisation_T": 0.17, "site_moments_μB": {"Y1": 0.33, "Y2": 0.25, "Ga": -0.04}, "spin_polarisation_at_fermi_level_percent": 76, "with_spin_orbit": {"sizes_of_spin_moments_μB": {"Y": 0.26}, "net_spin_moment_μB_per_formula_unit": 3.0}, "without_it_on_the_same_k_points": {"sizes_of_spin_moments_μB": {"Y": 0.26}, "net_spin_moment_μB_per_formula_unit": 3.0}, "list_of_orders": [{"order": "parallel spins", "energy_meV_per_magnetic_atom": 0}, {"order": "spins opposed in none of the Y2–Y2 pairs at 3.58 Å, none at 4.04 Å, half of the Y1–Y1 pairs at 5.48 Å, none of the Y2–Y2 pairs at 6.03 Å and none of the Y1–Y1 pairs at 7.09 Å (0.3 μB on only 3/5 of the Y)", "energy_meV_per_magnetic_atom": 26}, {"order": "spins opposed in none of the Y2–Y2 pairs at 3.58 Å, none at 3.60 Å, all at 4.04 Å, none at 6.03 Å and none of the bridged Y2–Y2 pairs at 6.27 Å (0.2 μB on only 4/5 of the Y)", "energy_meV_per_magnetic_atom": 26}, {"order": "spins opposed in all of the Y2–Y2 pairs at 3.58 Å, none at 3.60 Å, none at 4.04 Å, none of the Y1–Y1 pairs at 5.48 Å, all of the Y2–Y2 pairs at 6.03 Å, all of the bridged Y2–Y2 pairs at 6.27 Å and all of the Y1–Y1 pairs at 7.09 Å", "energy_meV_per_magnetic_atom": 32}]}, "ground_state": {"method": "r²SCAN", "program": "dft", "energy_above_hull_meV_per_atom": 41}, "notes_on_the_results": {"notes": ["By their coarse meshes of k-points, the list's energies can be several meV off.", "The pairs that Te bridges at over 140° are Y–Te–Y at 6.27 Å (147°) and 7.09 Å (180°).", "No state is clearly lower than this one, of those found from 22 collinear starts. The list's distances and energies, per Y, are from rougher runs with fewer k-points, on the structure relaxed from parallel spins. With the two compared states relaxed and with the full k-points, the best other state lies 17.7 meV per Y higher. The list leaves out further states, from +27 up.", "The best other state, which lay at +26 meV per Y in the rougher runs, has relaxed into a structure that differs from the ground state's by a strain of up to 4.4% and shifts of up to 0.09 Å. A start with parallel spins that is relaxed from there reaches no clearly lower form."]}}